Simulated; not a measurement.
{"formula": "MoAlSi", "space_group": "P3_212", "property": "Bader charges", "method": {"name": "r²SCAN, with Bader's analysis of the density", "program": "our DFT code", "known_error": "In our tests on over 100 crystals, our DFT code's and VASP's mean charges of an element differed by 0.01 e in the median, and by about 0.3 e at most, in perchlorates, where our DFT code's match a calculation with all the electrons."}, "notes": ["A Bader charge is not an oxidation state: in a salt it's usually smaller, and in an alloy it also counts how the atoms share the space.", "Our own script averages the atoms' charges, and gives any maximum of the density on a bond between two like atoms of a non-metal or metalloid to those atoms.", "Electrons between the atoms, as in an electride, count as an atom's unless the density has a maximum there."], "structure": {"cell": {"a": 4.729, "c": 6.582}, "sites": [["Mo", "3a", 0.161, 0.839, "2/3"], ["Al", "3a", 0.5002, 0.4998, "2/3"], ["Si", "3a", 0.8282, 0.1718, "2/3"]], "relaxed_in": "r²SCAN", "starting_structure": "a calculated one from the Materials Project"}, "values": {"mean_charges_e": {"Mo": -0.74, "Al": 1.7, "Si": -0.96}, "mean_basin_volumes_Å3": {"Mo": 18.9, "Al": 6.5, "Si": 17.1}}, "ground_state": {"method": "r²SCAN", "program": "our DFT code", "energy_above_hull_meV_per_atom": 17, "magnetic_order": "none"}, "run_times": {"this_property": ["Our DFT code, r²SCAN single point with Bader charges (9 atoms, 648 k-points): 46 s on 4 vCPUs (AMD EPYC)."]}}